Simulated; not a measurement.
{"formula": "La2Au4Ge3Bi", "space_group": "P-4m2", "property": "plasma frequency and Fermi velocity", "method": {"name": "r²SCAN", "program": "The DFT code and BoltzTraP2 26.3.1", "known_error": "In our tests on 28 metals, its plasma frequencies missed the measured ones by 13% in the median and were mostly too high, most of all in the magnets Fe and FeSn, at 1.7 and 2.6 times the measured."}, "notes": ["BoltzTraP2 interpolated the bands from 1518 irreducible k-points. The sums over the Fermi surface are at 300 K, without spin–orbit coupling. The plasma frequency is Drude's, unscreened. All electrons are taken to have one mean free path λ, which isn't calculated. Correlations that make electrons heavier are left out."], "values": {"plasma_frequency_eV": 3.37, "rms_fermi_velocity_1e5_m_per_s": 5.25, "resistivity_times_mean_free_path_1e-16_ohm_m2": 24.9, "lowest_plasma_frequency_eV": 2.45, "highest_plasma_frequency_eV": 3.75, "resistivity_times_mean_free_path_along_best_axis_1e-16_ohm_m2": 20.5, "resistivity_times_mean_free_path_along_worst_axis_1e-16_ohm_m2": 43.6}, "structure": {"cell": {"a": 4.494, "c": 11.216}, "sites": [["La", "2g", 0, 0.5, 0.2248], ["Au", "1a", 0, 0, 0], ["Au", "1b", 0.5, 0.5, 0], ["Au", "2g", 0, 0.5, 0.6562], ["Ge", "1c", 0.5, 0.5, 0.5], ["Ge", "2g", 0, 0.5, 0.8764], ["Bi", "1d", 0, 0, 0.5]], "relaxed_in": "r²SCAN", "starting_structure": "a calculated one from the Alexandria database"}, "ground_state": {"method": "r²SCAN", "program": "dft", "energy_above_hull_meV_per_atom": 55, "magnetic_order": "none"}, "notes_on_the_results": {"notes": ["The plasma frequency is 3.75 eV in the ab plane and 2.45 along c, with a root mean square of 3.37. On their own k-mesh, these sums have 0.36 states per eV and atom at the Fermi level.", "The resistivity times λ is 20.5 × 10⁻¹⁶ Ω m² in the ab plane and 43.6 along c, with a harmonic mean of 24.9."]}, "run_times": {"this_property": ["r²SCAN single point with band energies (10 atoms, 196 k-points, bands at 50 k-points): 41 s on 4 vCPUs (AMD EPYC).", "r²SCAN single point with band energies, 9 runs (10 atoms, 196 k-points): from 17 s (bands at 105 k-points) to 57 s (bands at 759 k-points) on 16 vCPUs (AMD EPYC), summing to 5.3 min.", "BoltzTraP2, band interpolation and Boltzmann transport, 5 runs (10 atoms, 5 bands): from 2 s (50 irreducible k-points) to 29 s (1,518 irreducible k-points) on 4 vCPUs, summing to 47 s.", "Together these used 90 vCPU-minutes."]}}